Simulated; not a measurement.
{"formula": "Bi2ZnMnO6", "space_group": "R3", "property": "magnetic ground state among collinear orders", "method": {"name": "r²SCAN+U (U = 1.7 eV on Mn)", "program": "dft", "known_error": "On oxides and halides with a U in our tests, it told rightly whether a magnet has a net moment or is an antiferromagnet in 158 of 184, missed measured ordered moments by 0.3 μB on average, and gave an order to 10 of 11 that really have none. Its competing phases and elements may have used one too. Put on one zero, their energies agreed within 0.13 meV per atom in nine of ten, but about one magnetic run in fifty ended in another state."}, "notes": ["The moments are spins alone, and a site's is that within a sphere whose radius is about 0.4 of its atom's shortest bond.", "The values with spin–orbit coupling rest on a further run, with no atom moved and the spins started along c. All the others leave it out.", "In our tests on oxides, the gap in r²SCAN with a U missed measured ones by 0.5 eV on average, and was about as often too wide as too narrow."], "caution": "Some of these results are doubtful; see the notes after them.", "values": {"magnetic_order": "antiferromagnetic", "kind_of_order_is_decided_in_this_method": true, "net_moment_μB_per_formula_unit": 0.0, "site_moments_μB": {"Mn": [2.62, -2.62]}, "with_spin_orbit": {"sizes_of_spin_moments_μB": {"Mn": 2.62}}, "without_it_on_the_same_k_points": {"sizes_of_spin_moments_μB": {"Mn": 2.62}}, "list_of_orders": [{"order": "the ground state's order (spins opposed in 2/3 of the Mn–Mn pairs at 5.54 Å and 1/3 at 5.56 Å)", "energy_meV_per_magnetic_atom": -0.9}, {"order": "parallel spins", "energy_meV_per_magnetic_atom": 0}, {"order": "spins opposed in 2/3 of the Mn–Mn pairs at 5.54 Å and 2/3 at 5.56 Å", "energy_meV_per_magnetic_atom": 0.0}, {"order": "spins opposed in none of the Mn–Mn pairs at 5.54 Å and all at 5.56 Å", "energy_meV_per_magnetic_atom": 1.9}]}, "structure": {"cell": {"a": 5.54, "c": 13.658}, "sites": [["Bi", "3a", 0, 0, 0], ["Bi", "3a", 0, 0, 0.4968], ["Zn", "3a", 0, 0, 0.2281], ["Mn", "3a", 0, 0, 0.7156], ["O", "9b", 0.1033, 0.3334, 0.7862], ["O", "9b", 0.1132, 0.7466, 0.2917]], "relaxed_in": "r²SCAN+U (U = 1.7 eV on Mn)", "starting_structure": "a calculated one from the Alexandria database"}, "ground_state": {"method": "r²SCAN+U", "program": "dft", "energy_above_hull_meV_per_atom": 27}, "notes_on_the_results": {"notes": ["By their coarse meshes of k-points, the list's energies can be several meV off.", "Spins are opposed in 2/3 of the Mn–Mn pairs at 5.54 Å and in 1/3 at 5.56 Å. The spins form alternating (101) layers, 4.5 Å apart.", "This is the lowest state found from five collinear starts. The list's distances and energies, per Mn, are from rougher runs with fewer k-points, on the structure relaxed from parallel spins. With the full k-points, and relaxed only where that promised a gain, this state lies 0.9 meV per Mn below parallel spins. Relaxing this order promised next to no gain, so its structure is the one to which the parallel start relaxed. The list leaves out the state without moments, which lies at +3127."]}}